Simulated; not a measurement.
{"formula": "Zn3InAlSe6", "space_group": "R3", "property": "band gap under pressure", "method": {"name": "r²SCAN+rVV10, from cells of slightly less and more volume with the shape and atoms relaxed, at 0 K", "program": "dft", "known_error": "In our tests of r²SCAN on nine mostly stiff crystals without moments, the gap's dE/d ln V was on average 1.0 eV from the measured one and its dE/dP 7 meV per GPa, though a soft crystal's error per GPa can be many times that."}, "notes": ["The remaining notes are on the crystal's structure and ground state.", "The gap in r²SCAN+rVV10 is typically 20 to 30% too narrow, by our tests."], "structure": {"cell": {"a": 6.89, "c": 19.522}, "sites": [["Zn", "9b", 0.0061, 0.3109, 0], ["In", "3a", 0, 0, 0.5004], ["Al", "3a", 0, 0, 0.1647], ["Se", "3a", 0, 0, 0.2904], ["Se", "3a", 0, 0, 0.6331], ["Se", "3a", 0, 0, 0.9451], ["Se", "9b", 0.0075, 0.3601, 0.4586]], "relaxed_in": "r²SCAN+rVV10", "starting_structure": "a calculated one, made by putting other elements into a structure from the Materials Project or the Crystallography Open Database and relaxing it with the learned potential PET-OMat"}, "values": {"gap_slope_with_pressure_meV_per_GPa": 53.8, "gap_slope_with_log_volume_eV": -2.54, "least_direct_gap_slope_with_log_volume_eV": -2.54, "hydrostatic_bulk_modulus_GPa": 47.2}, "ground_state": {"method": "r²SCAN+rVV10", "program": "dft", "energy_above_hull_meV_per_atom": 20, "band_gap_eV": 1.85, "magnetic_order": "none"}, "notes_on_the_results": {"notes": ["With 2% less and more volume (steps of 0.02 in ln V), and the shape and atoms relaxed, the pressure changes by +0.99 and −0.90 GPa, which is a bulk modulus of 47.2 GPa. Each 1% of volume changes a by 0.36% and c by 0.28%.", "The r²SCAN+rVV10 gap changes by +49 meV when squeezed and by −52 meV when stretched, so dE/d ln V is −2.54 eV and dE/dP is 53.8 meV per GPa.", "The gap stays direct, so the least direct gap has nearly the same slope."]}, "run_times": {"this_property": ["r²SCAN+rVV10 relaxation in a fixed cell, 5 runs (11 atoms, 196 k-points): from 15 s (1 step) to 35 s (5 steps) on 16 vCPUs (AMD EPYC), summing to 2.3 min.", "r²SCAN+rVV10 single point with band energies, 3 runs (11 atoms, 50 k-points, bands at 35 k-points): 22 to 25 s each on 4 vCPUs (AMD EPYC), summing to 72 s.", "Together these used 42 vCPU-minutes."]}}